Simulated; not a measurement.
{"formula": "Hf6NiSn2", "space_group": "P-62m", "property": "relaxed structure and formation energy", "method": {"name": "r²SCAN", "program": "dft", "known_error": "On alloys and other crystals with few anions or none in our tests, it missed measured formation enthalpies by 0.05 eV per atom and volumes by 1.5% on average. Its competing phases and elements may have used any of our builds. Put on one zero, their energies agreed within 0.13 meV per atom in nine of ten, but about one magnetic run in fifty ended in another state."}, "notes": ["A learned potential took the relaxation's first steps, and DFT finished it. No distortion of lower symmetry was looked for, except any that an order of spins or orbitals brings, so the crystal may be unstable against one.", "The values with spin–orbit coupling rest on a further run, with no atom moved. All the others leave it out.", "The hull is built from a list of measured and predicted phases of these elements, in the same method. Most of those were relaxed by a learned potential and then loosely by DFT, which in a few left the potential's cell as it was.", "In our tests the cohesive energies of 22 transition metals missed by 0.4 eV per atom on average, and a compound carries its elements' errors in proportion.", "The states at the Fermi level are averaged over about 0.1 eV.", "A label such as Hf1 counts that element's sites, in the structure's order.", "The formation energy is relative to hcp Hf, ferromagnetic fcc Ni and grey Sn.", "Our list of phases has no other structure of this formula, so none was compared.", "r²SCAN puts grey tin, the reference for Sn, about 0.1 eV per atom too far below white tin, the metal (against the real difference in Mehl et al., arXiv:2010.07168). So a metal's formation energy can be about 0.1 eV too high for each Sn atom, as our fit to measured intermetallics also finds, with a wide scatter. That changes its energy above the hull only where elemental Sn is a competing phase."], "structure": {"cell": {"a": 7.852, "c": 3.476}, "sites": [["Hf", "3f", 0.394, 0, 0], ["Hf", "3g", 0.7574, 0, 0.5], ["Ni", "1a", 0, 0, 0], ["Sn", "2d", "1/3", "2/3", 0.5]], "relaxed_in": "r²SCAN", "before_relaxation": {"source": "a calculated one from the Alexandria database", "space_group": "P-62m", "cell": {"a": 7.886, "c": 3.494}, "sites": [["Hf", "3f", 0.3933, 0, 0], ["Hf", "3g", 0.7569, 0, 0.5], ["Ni", "1a", 0, 0, 0], ["Sn", "2d", "1/3", "2/3", 0.5]]}}, "values": {"formation_energy_eV_per_atom": -0.412, "energy_above_hull_meV_per_atom": 0, "cohesive_energy_eV_per_atom": 5.9, "band_gap_eV": 0.0, "states_at_fermi_level_per_eV_per_atom": 0.63, "unenhanced_sommerfeld_coefficient_mJ_per_K2_per_mol_of_atoms": 1.49, "density_g_per_cm3": 12.23, "volume_Å3_per_atom": 20.62, "magnetic_order": "none", "formation_energy_with_spin_orbit_eV_per_atom": -0.416, "band_gap_with_spin_orbit_eV": 0.0, "states_at_fermi_level_with_spin_orbit_per_eV_per_atom": 0.65, "dimensions_of_bonding": 3, "is_polar": false, "nearest_neighbours_Å": {"Hf–Ni": 2.58, "Hf–Sn": 2.98}, "neighbours": {"Hf1": "4 Sn at 2.98 Å, 1 Ni at 3.09 Å and 8 Hf (4 at 3.21, 2 at 3.34 and 2 at 3.48 Å)", "Hf2": "2 Ni at 2.58 Å (85° apart), 2 Sn at 3.04 Å and 10 Hf at 3.21 to 3.48 Å", "Ni": "9 Hf (6 at 2.58 and 3 at 3.09 Å)", "Sn": "9 Hf (6 at 2.98 and 3 at 3.04 Å) and 2 Sn at 3.48 Å"}, "shortest_distances_of_other_pairs_Å": {"Ni–Ni": 3.48}, "lowest_mixture_of_other_formulas": [{"formula": "Hf5Sn3", "space_group": "P6_3/mcm", "share_of_atoms": 0.593, "formation_energy_eV_per_atom": -0.433, "structure_is_from": "the Materials Project"}, {"formula": "HfNi", "space_group": "Cmcm", "share_of_atoms": 0.222, "formation_energy_eV_per_atom": -0.5, "structure_is_from": "the Materials Project"}, {"formula": "Hf", "share_of_atoms": 0.185}], "energy_above_that_mixture_meV_per_atom": -44}, "notes_on_the_results": {"notes": ["The relaxed crystal is itself among the listed phases, one from Alexandria.", "No lower state came from starting with parallel or opposed spins."]}, "run_times": {"relaxation_and_ground_state": ["The learned potential PET-OMat, first guess at the structure, which DFT may not use (9 atoms): 9 s on 4 vCPUs (AMD EPYC).", "r²SCAN single point, 9 runs: from 17 s (9 atoms, 250 k-points, light settings) to 62 s (18 atoms, 5×5×5 k-mesh, spin-polarised, light settings) on 4 vCPUs (AMD EPYC), summing to 4.7 min.", "r²SCAN single point, 3 runs (18 atoms, spin-polarised, light settings): from 36 s (5×5×5 k-mesh) to 64 s (180 k-points) on 16 vCPUs (AMD EPYC), summing to 2.6 min.", "r²SCAN relaxation (9 atoms, 275 k-points, 5 steps): 43 s on 4 vCPUs (AMD EPYC).", "r²SCAN relaxation (9 atoms, 686 k-points, 5 steps): 20 s on 16 vCPUs (AMD EPYC).", "r²SCAN single point with band energies (9 atoms, 275 k-points, bands at 140 k-points): 14 s on 16 vCPUs (AMD EPYC).", "r²SCAN single point with density of states (9 atoms, 144 k-points, 1,152-point k-mesh for the density of states): 37 s on 4 vCPUs (AMD EPYC).", "r²SCAN+SOC single point with density of states (9 atoms, 144 k-points, 1,152-point k-mesh for the density of states): 44 s on 16 vCPUs (AMD EPYC).", "Together these used 87 vCPU-minutes."]}}